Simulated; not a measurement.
{"formula": "NaGe2VO6", "space_group": "C2/c", "property": "refractive index and optical absorption", "method": {"name": "r²SCAN+U by independent particles, moved to HSE06's gap, without excitons, local fields, phonons or spin–orbit coupling", "program": "dft", "known_error": "We have no test on magnets, and in our tests on 54 other crystals with direct gaps over 1.2 eV, it missed the refractive index measured below the gap by 3% on average."}, "notes": ["In a magnet one shift for all transitions is crude, and those within an ion's own shell, which colour many such crystals, are missing.", "The onsets share the error of HSE06's gap. In our tests on seven magnetic oxides of Ti or V, HSE06's gap was 0.9 to 2.2 eV wider than the measured one.", "Coordinates of k are in the reciprocal axes of the conventional cell.", "The remaining notes are on the crystal's structure and ground state.", "In our tests on oxides, the gap in r²SCAN with a U missed measured ones by 0.5 eV on average, and was about as often too wide as too narrow.", "r²SCAN+U can choose the wrong magnetic order, or give one to a crystal that really has none."], "caution": "Some of these results are doubtful; see the notes after them.", "structure": {"cell": {"a": 9.982, "b": 8.795, "c": 5.477, "beta": 105.53}, "sites": [["Na", "4e", 0, 0.1911, 0.25], ["Ge", "8f", 0.2119, 0.0965, 0.7672], ["V", "4e", 0, 0.5914, 0.25], ["O", "8f", 0.1069, 0.4147, 0.1357], ["O", "8f", 0.1352, 0.2704, 0.6731], ["O", "8f", 0.1403, 0.0231, 1.004]], "relaxed_in": "r²SCAN+U (U = 1 eV on V)", "starting_structure": "a measured one from the Crystallography Open Database"}, "values": {"refractive_index_at_long_wavelengths": 1.81, "electronic_permittivity": 3.27, "refractive_index_at_589_nm": 1.84, "refractive_index_at_589_nm_by_polarisation": {"nearly perpendicular to the ab plane": 1.79, "along b": 1.84, "at 3° from a": 1.87}, "birefringence_at_long_wavelengths": 0.075, "birefringence_at_589_nm": 0.084, "abbe_number": 40, "onset_of_direct_absorption_at_1_per_μm_eV": 3.55, "onset_above_band_gap_eV": 0.2, "onset_of_direct_absorption_at_10_per_μm_eV": 5.56, "direct_absorption_at_589_nm_per_μm": 0, "efficiency_of_an_ideal_solar_cell_0.5_μm_thick_by_direct_absorption_percent": 0.6}, "ground_state": {"method": "r²SCAN+U", "program": "dft", "energy_above_hull_meV_per_atom": 0, "magnetic_order": "antiferromagnetic"}, "notes_on_the_results": {"notes": ["Every transition is moved up by 1.61 eV, which makes the least direct gap 3.36 eV, as in HSE06. That is also its band gap.", "The transition across r²SCAN+U's least direct gap, at the zone-boundary point k = (1, 0, 0), is forbidden or nearly so: its Kane energy 2|p|²/m is under 0.01 eV. No transition at that point up to 3.0 eV higher has a mean Kane energy of 1 eV.", "Some polarisation reaches 1 per μm at 3.49 eV, but from 3.67 to 4.47 eV none does, and only at 4.62 eV do they all. The first polarisation lies nearly perpendicular to the bc plane and the last at 45° from a, 36° apart. In between, the strongest absorption falls back to 0.00 per μm, at 3.85 eV.", "Up to 10 eV, the mean ε₂, smoothed, has peaks of 1.3 at 5.7 eV and 3.6 at 8.6 eV.", "A weaker band lies below the main absorption, and the onset at 1 per μm may be either's."]}, "run_times": {"this_property": ["HSE06 single point with band energies (20 atoms, 32 k-points, bands at 1 k-point, spin-polarised): 95 s on 16 vCPUs (AMD EPYC).", "r²SCAN+U single point with independent-particle optics, 2 runs (20 atoms, 180 k-points, spin-polarised): 70 s (1 k-point for the optics, 38 empty bands) and 15 min (64 empty bands) on 16 vCPUs (AMD EPYC).", "Together these used 4.8 vCPU-hours."]}}